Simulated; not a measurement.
{"formula": "BiGeF7", "space_group": "P2_1", "property": "spontaneous polarisation and its reversal", "method": {"name": "r²SCAN, by the Berry phase along a path from a relaxed non-polar structure, at 0 K", "program": "The DFT code, with our own scripts for that structure, the path, the branch and the barrier", "known_error": "In our tests on 22 ferroelectric phases, the polarisation at 0 K was typically 28% from the one measured at finite temperature and usually too high, by half or more in all five with barriers under 5 meV per atom. At worst it was 6.6 times the measured one in SrBi₂Ta₂O₉ and 3.5 times in Sn₂P₂S₆, or 1.9 and 2.3 times other published values, which we took up only after seeing those misses. No measurement tests the barrier or the field."}, "notes": ["The polarisation is the change from the reference, a non-polar structure halfway to the reversed crystal, on the one branch that the Berry phase follows over 7 points of a path from there to the crystal, which are interpolated and not relaxed. It is the charge that this route carries, and one that moves other atoms, or turns whole molecules, can give another size or the opposite sign.", "The reference was relaxed with its symmetry held, and is given with its own axes, origin and order of sites.", "The shifts of the crystal's sites run from the reference to the crystal, and are measured from the mean of the F atoms.", "The reference is the top of the path. Another route could be easier.", "The ideal field comes from the path's steepest slope of the energy against the polarisation, with the whole crystal turning over at once. Real crystals switch at far lower fields, by moving the walls between domains, if they don't break down first.", "Of six far references that were found, DFT was given only the one that a learned potential, PET-OMat, chose after relaxing each itself. No value here is the potential's.", "References were sought only in the crystal's primitive cell. An antipolar order that needs a larger cell wasn't tried, and could lie far lower, even below the crystal.", "Where a cation has a lone pair, as Pb, Bi and Sn can, r²SCAN can greatly overstate the polar distortion, as it did in PbTiO₃ and Sn₂P₂S₆.", "The values leave out spin–orbit coupling.", "The remaining notes are on the crystal's structure and ground state.", "Without spin–orbit coupling, the gap in r²SCAN of a compound of Pb, Bi or Po can be far wider than the real one, as it is in PbTe and Bi₂Te₃.", "With spin–orbit coupling a gap in r²SCAN is usually too narrow, so it needn't be nearer the real one than the gap without."], "caution": "Some of these results are doubtful; see the notes after them.", "values": {"spontaneous_polarisation_μC_per_cm2": 20.2, "switching_barrier_upper_bound_meV_per_atom": 20.8, "polar_well_depth_upper_bound_meV_per_atom": 20.8, "ideal_switching_field_upper_bound_MV_per_cm": 18.2, "its_components_along_the_axes_μC_per_cm2": {"b": -20.2}, "quanta_between_branches_μC_per_cm2": {"b": 33.9}, "shifts_along_the_polarisation_Å": {"Bi": 0.24, "Ge": 0.13, "F1": -0.22, "F2": -0.57, "F3": -0.09, "F4": 0.15, "F5": 0.03, "F6": 0.41, "F7": 0.29}, "reference_band_gap_eV": 5.24, "reference_energy_above_the_crystal_meV_per_atom": 20.8, "reference_structure": {"space_group": "P2_1/m", "cell": {"a": 6.154, "b": 5.147, "c": 8.004, "beta": 101.65}, "sites": [["Bi", "2e", 0.1591, 0.25, 0.1781], ["Ge", "2e", 0.3059, 0.25, 0.7187], ["F", "2e", 0.2586, 0.25, 0.4919], ["F", "2e", 0.3485, 0.25, 0.9501], ["F", "2e", 0.8909, 0.25, 0.9494], ["F", "4f", 0.0942, 0.0051, 0.7117], ["F", "4f", 0.4849, 0.5066, 0.2706]]}}, "structure": {"cell": {"a": 5.972, "b": 5.356, "c": 8.046, "beta": 100.42}, "sites": [["Bi", "2a", 0.1673, 0, 0.1833], ["Ge", "2a", 0.3004, 0.0203, 0.7191], ["F", "2a", 0.0474, 0.8403, 0.7177], ["F", "2a", 0.0884, 0.6513, 0.0335], ["F", "2a", 0.1323, 0.3064, 0.7168], ["F", "2a", 0.2492, 0.0163, 0.4943], ["F", "2a", 0.357, 0.039, 0.9489], ["F", "2a", 0.4523, 0.7126, 0.2842], ["F", "2a", 0.4762, 0.7482, 0.732]], "relaxed_in": "r²SCAN", "starting_structure": "a guess, made by putting other elements into another crystal's structure, and relaxing or resizing it with learned potentials"}, "ground_state": {"method": "r²SCAN", "program": "dft", "energy_above_hull_meV_per_atom": 0, "magnetic_order": "none"}, "notes_on_the_results": {"notes": ["The path has a gap at every point that was calculated.", "The search went on to far references, which take a large shear, or a shift of over 1.2 Å for some atom or 0.56 Å as a root mean square. Their paths' values are printed only for comparison, since a real crystal may well not switch by so long a route.", "A far one, in space group P2_12_12, lies 173 meV per atom above the crystal. Its unrelaxed path's barrier is 539 meV per atom, and it carries 81.6 μC/cm²."]}, "run_times": {"this_property": ["r²SCAN relaxation (18 atoms, 36 k-points, 8 steps): 8 s on 16 vCPUs (AMD EPYC).", "r²SCAN relaxation (18 atoms, 36 k-points, 16 steps): 40 s on 4 vCPUs (AMD EPYC).", "r²SCAN single point (18 atoms, 150 k-points): 9 s on 16 vCPUs (AMD EPYC).", "r²SCAN single point (18 atoms, 160 k-points): 19 s on 4 vCPUs (AMD EPYC).", "r²SCAN single point with band energies, 2 runs (18 atoms, 36 k-points): 9 s (bands at 89 k-points) and 9 s (bands at 72 k-points) on 16 vCPUs (AMD EPYC).", "r²SCAN single point with band energies, 4 runs (18 atoms, 36 k-points): from 13 s (bands at 24 k-points) to 19 s (bands at 19 k-points) on 4 vCPUs (AMD EPYC), summing to 61 s.", "r²SCAN single point with Berry-phase polarisation, 18 runs (18 atoms): from 12 s (75 k-points) to 30 s (100 k-points) on 4 vCPUs (AMD EPYC), summing to 6.5 min.", "The learned potential PET-OMat, screening of polarisation-switching paths (18 atoms, 6 paths): 60 s on 4 vCPUs (AMD EPYC).", "Together these used 48 vCPU-minutes."]}}